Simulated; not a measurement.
{"formula": "K2CuP4O12", "space_group": "Cc", "property": "band gap", "method": {"name": "HSE06, without phonons or spin–orbit coupling", "program": "dft", "known_error": "In our tests on nine magnetic oxides of copper, HSE06's gap was always wider than the measured one, by 1.4 eV on average."}, "notes": ["Excitations within a partly filled d shell can absorb light far below this gap.", "Coordinates of k are in the reciprocal axes of the conventional cell.", "The remaining notes are on the crystal's structure and ground state.", "r²SCAN can choose the wrong magnetic order, or give one to a crystal that really has none."], "caution": "The crystal's structure or ground state is in some doubt; see the notes after the results.", "values": {"band_gap_eV": 4.67, "gap_type": "direct", "valence_top_at": "Γ", "conduction_bottom_at": "Γ", "least_direct_gap_eV": 4.67, "sizes_of_the_largest_moments_within_atomic_spheres_μB": {"Cu": 0.81}}, "structure": {"cell": {"a": 10.908, "b": 12.197, "c": 7.946, "beta": 100.23}, "sites": [["K", "4a", 0, 0.1285, 0], ["K", "4a", 0.1964, 0.361, 0.8059], ["Cu", "4a", 0.3636, 0.159, 0.1501], ["P", "4a", 0.0268, 0.1583, 0.48], ["P", "4a", 0.1834, 0.3144, 0.3223], ["P", "4a", 0.2477, 0.0698, 0.7317], ["P", "4a", 0.4799, 0.074, 0.5944], ["O", "4a", -0.0023, 0.353, 0.9519], ["O", "4a", 0.0777, 0.2238, 0.3306], ["O", "4a", 0.0988, 0.4176, 0.2472], ["O", "4a", 0.1458, 0.0877, 0.5621], ["O", "4a", 0.2158, 0.1354, 0.8745], ["O", "4a", 0.2533, 0.2793, 0.1843], ["O", "4a", 0.2524, 0.3438, 0.4929], ["O", "4a", 0.2621, 0.0521, 0.2489], ["O", "4a", 0.3699, 0.1231, 0.6802], ["O", "4a", 0.4326, 0.419, 0.8911], ["O", "4a", 0.4622, 0.0466, 0.0643], ["O", "4a", 0.4957, 0.2645, 0.1131]], "relaxed_in": "r²SCAN", "starting_structure": "a calculated one from the Materials Project"}, "ground_state": {"method": "r²SCAN", "program": "dft", "energy_above_hull_meV_per_atom": 0, "band_gap_eV": 1.77, "magnetic_order": "ferromagnetic", "kind_of_order_is_decided_in_this_method": false}, "notes_on_the_results": {"notes": ["Both edges belong to the minority spin.", "The conduction bands are as low at the zone-boundary point k = (0, 1, 0), to within 0.01 eV.", "The remaining notes are on the crystal's structure and ground state.", "The magnetic order is undecided, since the lowest states are too close to rank with confidence."]}, "run_times": {"this_property": ["HSE06 single point with band energies (38 atoms, 18 k-points, bands at 5 k-points, spin-polarised): 3.5 min on 16 vCPUs (AMD EPYC)."]}}